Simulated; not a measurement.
{"title": "Br* + H* → HBr(g), at the two atoms of one dimer (Ge–Br and Sn–H) on otherwise H-covered Ge(001)-2×1", "sort": "recombinative desorption", "process": "epitaxy on Ge from the vapour, or its doping, pretreatment or contamination", "equation": "Br* + H* → HBr(g)", "surface": "H-covered Ge(001)-2×1: rows of dimers, eight to a cell. Each dangling bond bears H, except at the reacting site. The site is the two atoms of one dimer (Ge and Sn), of which the first bears Br and the second H. In the equation, * marks a group on the surface.", "series": [{"series": "recombinative desorption, as the reaction changes (crystal: Ge; face: (001)-2×1; cover of the other sites: H; site: the two atoms of one dimer; site's atoms: Ge and Sn)", "what_changes": "the reaction", "here": "Br* + H* → HBr(g), at the two atoms of one dimer (Ge–Br and Sn–H)"}, {"series": "recombinative desorption, as the site's atoms change (reaction: Br* + H* → HBr(g); crystal: Ge; face: (001)-2×1; cover of the other sites: H; site: the two atoms of one dimer)", "what_changes": "the site's atoms", "here": "at the two atoms of one dimer (Ge–Br and Sn–H)"}, {"series": "recombinative desorption, as the cover of the other sites changes (reaction: Br* + H* → HBr(g); crystal: Ge; face: (001)-2×1; at the two atoms of one dimer (Ge–Br and Sn–H))", "what_changes": "the cover of the other sites", "here": "H"}, {"series": "recombinative desorption, as the face changes (reaction: Br* + H* → HBr(g); crystal: Ge; cover of the other sites: H; site's atoms: Ge and Sn)", "what_changes": "the face", "here": "(001)-2×1, at the two atoms of one dimer (Ge–Br and Sn–H)"}, {"series": "recombinative desorption, as the site changes (reaction: Br* + H* → HBr(g); crystal: Ge; face: (001)-2×1; cover of the other sites: H; site's atoms: Ge and Sn)", "what_changes": "the site", "here": "at the two atoms of one dimer (Ge–Br and Sn–H)"}], "method": {"slab": "The slab has 7 atomic layers, and was built at the bulk's r²SCAN+rVV10 lattice constants. Its lowest two layers are held, as is the underside's ending of H. The top's reconstruction and cover were chosen, and weren't tested against others. For this record DFT relaxed all but the 64 held atoms of the slab's 160 (SnGe₁₁₁H₄₇Br), in a periodic cell of 16.00 by 16.00 Å at 90° (2.56 nm²) that is 27.5 Å high.", "dft": "Plane-wave PAW DFT in our DFT code, with a cutoff of 510 eV (around which the plane waves fade out), the single k-point (0.25, 0.25), Gaussian smearing of 0.02 eV and a dipole correction. Each gas is one molecule in a box, at the same cutoff. Structures were converged on r²SCAN+rVV10's own forces, to 0.03 eV/Å unless a doubt says otherwise, by our optimiser, in which a learned potential only chooses the next point. Each energy is then a single point with a search for lower electronic states, magnetic ones included. The values in HSE06-D3(BJ), rev-vdW-DF2 and RPBE are such single points on r²SCAN+rVV10's structures, and not those methods' own minima or saddles. RPBE has no dispersion term, so can put a state that dispersion binds, as it does a large adsorbed molecule, far too high.", "search": "Paths were searched with the potential PET-MAD (PET-MAD-S 1.6, learned from r²SCAN without spin), with D3(BJ) added. From 3 choices of reacting atoms it relaxed 189 poses with the bonds half made, tried to climb from 3 of them to saddles, and drove the bonds from 20 other starts, and found 23 paths, repeats included. 2 of the lowest paths were then tried in DFT. The record gives one that runs downhill from the gas if there is one, and otherwise the lowest, preferring those without side reactions. A lower path, or another reaction altogether, may exist.", "clusters": "A value “on a cluster” is the slab's in HSE06-D3(BJ), plus the named method's less HSE06-D3(BJ)'s on H13BrGe8Sn, which is cut from each structure around the reacting atoms, with H on its 12 cut bonds. A gas is its own cluster. Those runs are our DFT code's, all-electron and scalar-relativistic, with the functionals in x2c-TZVPPall with added diffuse functions, and with no counterpoise correction. Whatever the cluster leaves out, such as most of a molecule's binding by dispersion, stays the hybrid's. As a test of the cut, the change from r²SCAN+rVV10 to HSE06-D3(BJ) in the reaction energy differs by 0.02 eV between cluster and slab, or 1% of that value.", "zero_point_terms": "They are harmonic, from the vibrations of 8 atoms at and around the reacting bonds, with all the others held. Each is for r²SCAN+rVV10's own states, and needn't suit a method whose value is between others.", "warnings": "The optimiser's points go through the program's interface for dynamics, which can warn of a trajectory's energy whenever the search jumps to an unrelated structure. A real change of electronic state at a given structure shows against its single point, and is then listed as a doubt."}, "known_errors": ["This sort of step missed our check against measurements. Against 6 measured barriers to the desorption of H₂ from Si, Ge and diamond, and of HCl and HBr from Ge, with zero-point terms added and the lowest of our mechanisms for each, r²SCAN+rVV10 was off by 0.33 eV on average (15% of their mean size), and too high in 4. On the same structures the error was 0.34 eV (15%) in HSE06-D3(BJ), 0.43 eV (19%) in rev-vdW-DF2, 0.49 eV (21%) in RPBE. Of 8 differences over 0.3 eV between those cases, r²SCAN+rVV10 had the right sign in 8, and was off by 0.63 eV (39%) on average. Most of the references rest on desorption peaks with an assumed prefactor, and are uncertain by about 15%. The largest misses, on diamond, are each for one mechanism. ", "In 94 random steps of this kind, a second search with two to four times the tries found a path more than 0.1 eV lower, or one with no barrier, in 6, where barriers averaged 1.0 eV. Six slower ones hadn't ended, and neither search can find a mechanism that wasn't among its routes.", "On our structures, mostly of non-metals, VASP's single points repeated 133 of r²SCAN+rVV10's barriers to 0.008 eV on average (1% of their mean size), and 159 reaction energies to 0.012 eV (1%). A finer k-mesh moved such values by under 0.01 eV on average (under 1%), and by 0.17 eV at most.", "Energies are electronic ones, extrapolated to no smearing, with no zero-point, thermal or entropy terms and no spin–orbit coupling. They hold for this slab and coverage, and the slab's size wasn't varied for this case."], "reacting_bonds": {"site_and_mechanism": "the two groups join and leave", "bonds_to_form": ["Br160–H159"], "bonds_to_break": ["Sn12–H159"], "pairs_that_the_search_drew_together": ["Ge11–H159"], "bonds_free_to_break_or_stay": ["Ge11–Br160"]}, "outcome": "No saddle was found. The path rose to a shallow minimum 1.56 eV above its start. So as far as it was followed, the step needs only the rise to the products apart. The rest of the way to the gas wasn't calculated.", "values": [{"quantity": "rise with no saddle", "definition": "The energy of the products apart less that of the surface before the step. r²SCAN+rVV10 found no saddle on the way. The other methods didn't test for one.", "eV": {"r²SCAN+rVV10": 1.92, "HSE06-D3(BJ)": 1.94, "rev-vdW-DF2": 1.52, "RPBE": 1.2, "ωB97M-V on a cluster": 2.01}, "agreement": "The slab's 3 methods with dispersion span 0.42 eV, or 22% of r²SCAN+rVV10's value.", "zero_point_term_to_add_eV": {"r²SCAN+rVV10": -0.04}}, {"quantity": "reaction energy", "definition": "The energy of the products apart less that of the surface before the step. It's negative where the step releases energy. The surface after is the lowest of 3 relaxed forms.", "eV": {"r²SCAN+rVV10": 1.92, "HSE06-D3(BJ)": 1.94, "rev-vdW-DF2": 1.52, "RPBE": 1.2, "ωB97M-V on a cluster": 2.01}, "agreement": "The slab's 3 methods with dispersion agree on the sign, and span 0.42 eV, or 22% of r²SCAN+rVV10's value. RPBE, without dispersion, has the same sign as r²SCAN+rVV10.", "zero_point_term_to_add_eV": {"r²SCAN+rVV10": -0.04}}, {"quantity": "reaction energy before anything leaves", "definition": "The energy of the path's end less that of the surface before the step.", "eV": {"r²SCAN+rVV10": 1.56, "HSE06-D3(BJ)": 1.55, "rev-vdW-DF2": 1.23, "RPBE": 1.22, "ωB97M-V on a cluster": 1.65}, "agreement": "The slab's 3 methods with dispersion agree on the sign, and span 0.33 eV, or 21% of r²SCAN+rVV10's value. RPBE, without dispersion, has the same sign as r²SCAN+rVV10.", "zero_point_term_to_add_eV": {"r²SCAN+rVV10": -0.02}}, {"quantity": "desorption energy of what leaves", "definition": "The energy of the products apart less that of the path's end. It includes the surface's relaxation afterwards, and no barrier to it was searched for.", "eV": {"r²SCAN+rVV10": 0.36, "HSE06-D3(BJ)": 0.4, "rev-vdW-DF2": 0.29, "RPBE": -0.02, "ωB97M-V on a cluster": 0.36}, "agreement": "The slab's 3 methods with dispersion agree on the sign, and span 0.11 eV, or 31% of r²SCAN+rVV10's value.", "zero_point_term_to_add_eV": {"r²SCAN+rVV10": -0.02}}], "states": {"about": "All of these are r²SCAN+rVV10's, unless a key names another method. An atom's number is its place in the cell, and a bonded neighbour is any atom within about 1.3 times the sum of the covalent radii, which at a saddle can be a mere contact. Energies count from the surface before the step, with any arriving gas far away. Stiff vibrations are the harmonic ones above 1300 cm⁻¹, of the atoms around the reacting bonds alone. Bader's charges are left out where their basins were doubtful, and on a slab with covalent bonds between like atoms, where their signs can mislead. Löwdin's are on another scale, and are too positive by the electrons that their orbitals miss, as their mean shows. A slab's gap and edges are those of the whole thin slab at its k-points, surface states and underside included, so they aren't the material's own. Those points omit Γ, so they can overstate even the slab's gap, and serve only to compare states. Where a molecule has no bound empty level, its LUMO is a state of its box. The dipole is the whole cell's, and is positive where its positive end is on top.", "in_order": [{"state": "the surface before the step", "is": "a minimum", "energy_eV": 0.0, "lengths_Å": {"Br160–H159": 4.36, "Sn12–H159": 1.72, "Ge11–H159": 3.72, "Ge11–Br160": 2.35}, "stiff_vibrations_per_cm": [1861], "bonded_neighbours_Å": {"Ge11": "Br160 2.35, Ge23 2.45, Ge27 2.45, Sn12 2.68", "Sn12": "H159 1.72, Ge28 2.61, Ge24 2.61, Ge11 2.68", "H159": "Sn12 1.72", "Br160": "Ge11 2.35"}, "loewdin_charges_e": {"Ge11": 0.18, "Sn12": 0.34, "H159": -0.07, "Br160": -0.23, "mean of all atoms": 0.03}, "gap_eV": {"r²SCAN+rVV10": 1.77, "HSE06-D3(BJ)": 2.16}, "band_edges_from_the_vacuum_eV": {"r²SCAN+rVV10": {"highest_filled": -5.25, "lowest_empty": -3.47}, "HSE06-D3(BJ)": {"highest_filled": -5.43, "lowest_empty": -3.26}}, "dipole_e_Å": -0.01}, {"state": "the path's start", "is": "a minimum", "energy_eV": 0.0, "lengths_Å": {"Br160–H159": 4.36, "Sn12–H159": 1.72, "Ge11–H159": 3.72, "Ge11–Br160": 2.35}}, {"state": "the path's end", "is": "a minimum", "energy_eV": 1.56, "lengths_Å": {"Br160–H159": 1.45, "Sn12–H159": 2.81, "Ge11–H159": 2.86, "Ge11–Br160": 2.91}, "stiff_vibrations_per_cm": [2192], "bonded_neighbours_Å": {"Ge11": "Ge27 2.43, Ge23 2.43, Sn12 2.74, Br160 2.91", "Sn12": "Ge24 2.69, Ge28 2.69, Ge11 2.74", "H159": "Br160 1.45", "Br160": "H159 1.45, Ge11 2.91"}, "loewdin_charges_e": {"Ge11": 0.14, "Sn12": 0.01, "H159": 0.2, "Br160": 0.0, "mean of all atoms": 0.03}, "gap_eV": {"r²SCAN+rVV10": 1.49, "HSE06-D3(BJ)": 1.87}, "dipole_e_Å": 0.31}, {"state": "the surface after the step", "is": "a minimum", "bonded_neighbours_Å": {"Ge11": "Ge27 2.43, Ge23 2.43, Sn12 2.73", "Sn12": "Ge28 2.71, Ge24 2.71, Ge11 2.73"}, "loewdin_charges_e": {"Ge11": 0.16, "Sn12": 0.08, "mean of all atoms": 0.03}, "gap_eV": {"r²SCAN+rVV10": 1.04, "HSE06-D3(BJ)": 1.43}, "band_edges_from_the_vacuum_eV": {"r²SCAN+rVV10": {"highest_filled": -5.07, "lowest_empty": -4.02}, "HSE06-D3(BJ)": {"highest_filled": -5.22, "lowest_empty": -3.79}}, "dipole_e_Å": 0.17}, {"state": "the leaving gas", "is": "a molecule of HBr", "lengths_Å": {"Br160–H159": 1.42}, "stiff_vibrations_per_cm": [2638], "bonded_neighbours_Å": {"H159": "Br160 1.42", "Br160": "H159 1.42"}, "loewdin_charges_e": {"H159": 0.22, "Br160": -0.14, "mean of all atoms": 0.04}, "homo_lumo_gap_eV": {"r²SCAN+rVV10": 6.8, "HSE06-D3(BJ)": 7.31}}]}, "structures": {"about": "Positions in Å of the reacting groups and the atoms that hold them, with the vacuum along +z. The slab is periodic in its plane, so two bonded atoms may be printed a cell apart. The minima and saddles are r²SCAN+rVV10's.", "the path's start": "Ge11 8.62 8.00 15.31; Sn12 11.30 8.00 15.55; Ge23 8.09 5.97 14.06; Ge24 11.92 5.93 14.08; Ge27 8.09 10.03 14.06; Ge28 11.92 10.07 14.08; H159 11.84 8.00 17.18; Br160 7.49 8.00 17.37", "the path's end": "Ge11 8.92 8.00 15.07; Sn12 11.52 8.00 15.95; Ge23 8.08 5.96 14.06; Ge24 11.92 6.05 14.14; Ge27 8.08 10.05 14.06; Ge28 11.92 9.95 14.14; H159 9.48 8.01 17.88; Br160 8.02 8.01 17.84"}, "run_times": ["relaxations with the learned potential PET-MAD and D3(BJ) (160 atoms): 48 s on 8 vCPUs (Intel Xeon).", "search for the step's paths with the learned potential PET-MAD and D3(BJ) (160 atoms): 2,038 s on 16 vCPUs (Intel Xeon).", "r²SCAN+rVV10 relaxation in our DFT code, with the learned potential PET-MAD choosing the steps, 4 runs (158 to 160 atoms): 130 to 400 s each on 16 vCPUs (AMD EPYC, Intel Xeon).", "r²SCAN+rVV10 single point in our DFT code, with a search for lower electronic states, 7 runs (158 to 160 atoms): 235 to 1,880 s each on 16 vCPUs (AMD EPYC, AMD EPYC 9755, Intel Xeon).", "r²SCAN+rVV10 search for saddles and their ends in our DFT code, with the learned potential PET-MAD choosing the steps (160 atoms): 20,861 s on 16 vCPUs (Intel Xeon).", "r²SCAN+rVV10 relaxation of a molecule in our DFT code, with the learned potential PET-MAD choosing the steps (2 atoms): 22 s on 8 vCPUs (Intel Xeon).", "r²SCAN+rVV10 single point of a molecule in our DFT code, with a search for lower electronic states (2 atoms): 18 s on 8 vCPUs (AMD EPYC 9755).", "rev-vdW-DF2 single point of a molecule in our DFT code, with a search for lower electronic states (2 atoms): 13 s on 8 vCPUs (AMD EPYC 9755).", "RPBE single point of a molecule in our DFT code, with a search for lower electronic states (2 atoms): 5 s on 8 vCPUs (AMD EPYC 9755).", "HSE06-D3(BJ) single point of a molecule in our DFT code, with a search for lower electronic states (2 atoms): 13 s on 8 vCPUs (AMD EPYC 9755).", "rev-vdW-DF2 single point in our DFT code, with a search for lower electronic states (160 atoms): 396 s on 16 vCPUs (AMD EPYC 9755).", "RPBE single point in our DFT code, with a search for lower electronic states (160 atoms): 276 s on 16 vCPUs (Intel Xeon 6975P-C).", "HSE06-D3(BJ) single point in our DFT code, with a search for lower electronic states (160 atoms): 40 s on one H100.", "rev-vdW-DF2 single points on 2 structures in our DFT code, with a search for lower electronic states (160 atoms): 488 s on 16 vCPUs (Intel Xeon).", "RPBE single points on 2 structures in our DFT code, with a search for lower electronic states (160 atoms): 580 s on 16 vCPUs (Intel Xeon 6975P-C).", "HSE06-D3(BJ) single points on 2 structures in our DFT code, with a search for lower electronic states (160 atoms): 77 s on one H100.", "r²SCAN+rVV10 force constants by finite differences in our DFT code, 3 runs (158 to 160 atoms): 1,876 to 2,686 s each on 16 vCPUs (AMD EPYC 9755, Intel Xeon).", "r²SCAN+rVV10 force constants by finite differences in our DFT code (2 atoms): 28 s on 8 vCPUs (AMD EPYC 9755).", "single points of a molecule or a capped cluster in HSE06-D3(BJ), ωB97M-V, r²SCAN+rVV10, in a triple-zeta basis, in our DFT code, 2 runs (23 atoms): 45 to 48 s each on 16 vCPUs (Intel Xeon).", "single points of a molecule or a capped cluster in HSE06-D3(BJ), ωB97M-V, r²SCAN+rVV10, in a triple-zeta basis, in our DFT code, 2 runs (2 to 21 atoms): 4 to 94 s each on 8 vCPUs (Intel Xeon)."]}